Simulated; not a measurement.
{"formula": "ZnPo", "space_group": "F-43m", "property": "spin–orbit splittings at the band edges", "method": {"name": "r²SCAN with spin–orbit coupling", "program": "dft", "known_error": "In our tests on 11 semiconductors with no atom heavier than tellurium, r²SCAN's split-off energies were typically 5% under the measured ones (in Carrier and Wei, arXiv:cond-mat/0403409), while its gaps are usually too narrow, and its spin splittings have had only one test against measurement (Sakano et al., arXiv:1205.3005)."}, "notes": ["The bands, and so the gap, were made self-consistent with spin–orbit coupling, with no atom moved.", "The remaining notes are on the crystal's structure and ground state.", "Nearly all the compounds of Po from which the hull is built are copies of like elements' compounds, so a missing competing phase is likelier than usual.", "Without spin–orbit coupling, the gap in r²SCAN+rVV10 of a compound of Pb, Bi or Po can be far wider than the real one, as it is in PbTe and Bi₂Te₃.", "With spin–orbit coupling a gap in r²SCAN+rVV10 is usually too narrow, so it needn't be nearer the real one than the gap without."], "values": {"r²SCAN_gap_without_the_coupling_eV": 0.2, "r²SCAN_gap_with_the_coupling_eV": 0.0}, "structure": {"cell": {"a": 6.288}, "sites": [["Zn", "4a", 0, 0, 0], ["Po", "4c", 0.25, 0.25, 0.25]], "relaxed_in": "r²SCAN+rVV10", "starting_structure": "a measured one from the Crystallography Open Database"}, "ground_state": {"method": "r²SCAN+rVV10", "program": "dft", "energy_above_hull_meV_per_atom": 0, "magnetic_order": "none"}, "notes_on_the_results": {"notes": ["With the coupling any gap is under 0.05 eV in this functional, so there are no band edges to tell of."]}, "run_times": {"this_property": ["r²SCAN single point, 2 runs (2 atoms): 1 s (5×5×5 k-mesh) and 3 s (9×9×9 k-mesh) on 4 vCPUs (AMD EPYC).", "r²SCAN single point with band energies, 3 runs (2 atoms, 7×7×7 k-mesh): from 2 s to 3 s (both of those: bands at 2 k-points) on 4 vCPUs (AMD EPYC), summing to 8 s.", "r²SCAN+SOC single point with band energies (2 atoms, 6×6×6 k-mesh, with a search for the band edges over many further k-points): 16 s on 4 vCPUs (AMD EPYC).", "Together these used 1.9 vCPU-minutes."]}}